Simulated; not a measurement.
{"formula": "HfTi4Zn5", "space_group": "P4/mmm", "property": "orbital make-up of the electronic states", "method": {"name": "r²SCAN, with Löwdin's projections of the states", "program": "our DFT code", "known_error": "In our tests on 61 crystals, our DFT code and VASP agreed within 0.05 eV on a centre and 1 point on a share nine times in ten, but another choice of orbitals often changes a share by 10 to 60% of itself, and typically moves a centre by 0.1 eV, or by 0.3 for an early metal's d and 0.7 for a metal's p."}, "notes": ["Our DFT code projects the states on free atoms' orbitals, made orthogonal by Löwdin's method, and our own script averages over energy, so counts and shares are approximate.", "A shell's centre is the mean energy of the middle 80% of its filled states, over all its element's atoms, and its marks are the means around their 10% and 90% points. Its count includes its share of the bonds, so a formally empty shell has one too.", "In our tests against measurement (in arXiv:1505.05245 and arXiv:2007.11150), r²SCAN put the d states of Zn and Cd 1.6 to 3.2 eV too high.", "Energies are from the Fermi level, and states are counted down to −17 eV. A shell may have gaps between its marks, so its centre is a mean and needn't be a level. Weight in a distant band can pull a mark far out, and the centre too.", "Densities of states are of both spins, and are converged to about 5%, except beside narrow peaks and in dips. Those at the Fermi level are averaged over about 0.1 eV, so beside a steep edge they take in its tail.", "The rest of the states lies in shells that aren't named, such as most elements' outer s, or in no orbital, as between the atoms. Most metals' empty p shells aren't projected on, so their neighbours' counts and shares take in part of that weight.", "These states are calculated without spin–orbit coupling, which would split Hf 5d."], "caution": "The crystal's structure or ground state is in some doubt; see the notes after the results.", "values": {"filled_shells": {"Hf 5d": {"electrons_per_atom": 3.6, "centre_eV": -1.93, "lower_mark_eV": -5.5, "upper_mark_eV": -0.4}, "Ti 3d": {"electrons_per_atom": 3.2, "centre_eV": -1.4, "lower_mark_eV": -4.5, "upper_mark_eV": -0.3}, "Zn 3d": {"electrons_per_atom": 9.9, "centre_eV": -7.35, "lower_mark_eV": -7.6, "upper_mark_eV": -7.1}}, "states_at_the_fermi_level_per_eV_per_atom": 0.25, "mean_states_per_eV_per_atom_in_ranges_from_the_fermi_level": {"−1.5 to 0 eV": 0.79, "−0.3 to 0 eV": 0.52, "0 to 0.3 eV": 0.37, "0 to 1.5 eV": 0.9}, "shares_at_the_fermi_level_percent": {"Ti 3d": 71, "Hf 5d": 14, "Zn 3d": 1, "the rest": 13}, "states_at_the_fermi_level_per_eV_per_atom_of_its_element": {"Hf 5d": 0.36, "Ti 3d": 0.44, "Zn 3d": 0.007}}, "structure": {"cell": {"a": 3.161, "c": 15.721}, "sites": [["Hf", "1a", 0, 0, 0], ["Ti", "2g", 0, 0, 0.2076], ["Ti", "2g", 0, 0, 0.4024], ["Zn", "1d", 0.5, 0.5, 0.5], ["Zn", "2h", 0.5, 0.5, 0.1114], ["Zn", "2h", 0.5, 0.5, 0.305]], "relaxed_in": "r²SCAN", "starting_structure": "a calculated one from the Alexandria database"}, "ground_state": {"method": "r²SCAN", "program": "our DFT code", "energy_above_hull_meV_per_atom": 32, "magnetic_order": "antiferromagnetic", "kind_of_order_is_decided_in_this_method": false}, "notes_on_the_results": {"notes": ["Within 1.5 eV of the Fermi level the density of states, per eV and atom and averaged over about 0.1 eV, is highest (1.35) at the upper end of that range. Within 1.5 eV of the Fermi level it is lowest (0.22) at +0.05 eV.", "The remaining notes are on the crystal's structure and ground state.", "The magnetic order is undecided, since the lowest states are too close to rank with confidence. Only some starts reach its moments, and DFT often gives such a metal moments that the real one lacks, so this one's may not be real."]}, "run_times": {"this_property": ["Our DFT code, r²SCAN single point with density of states (20 atoms, 198 k-points, 1,155-point k-mesh for the density of states, spin-polarised): 2.2 min on 16 vCPUs (AMD EPYC)."]}}